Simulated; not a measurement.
{"formula": "RuAsP", "space_group": "Pmn2_1", "property": "Seebeck coefficient against doping and temperature", "of": {"carriers": "electrons"}, "method": {"name": "Boltzmann equation at a constant relaxation time, on HSE06's bands with spin–orbit coupling, as our own script fitted them to its levels and r²SCAN's", "program": "The DFT code and BoltzTraP2 26.3.1", "known_error": "In our tests on 16 doped crystals with gaps under 1 eV in r²SCAN, it missed 66 measured coefficients by 20 μV/K in the median, and nine in ten by under 70."}, "notes": ["BoltzTraP2 interpolated the bands from 581 k-points that symmetry leaves distinct, and misses further points near the edges by about 4 meV.", "Each mass is that of one parabolic band with as many electrons and the same conductivity or Seebeck coefficient. Those are of the electrons alone, and count the undoped crystal's own among them.", "The values without an axis are for grains of all orientations side by side.", "While one sign of carrier conducts, the coefficient depends on how the relaxation time changes with energy, and not on its length. The second set of values has scattering in proportion to the density of states, which in doped crystals missed measurements by more, nearly always falling short, and sometimes had the wrong sign.", "Doping only moves the Fermi level in the static crystal's bands, which is crude at 10²¹ per cm³. Phonon drag and polarons are left out, and whether the crystal can be so doped or so heated isn't calculated."], "caution": "Some of these results are doubtful; see the notes after them.", "values": {"net_doping_per_cm3": [1e+18, 1e+19, 1e+20, 1e+21], "seebeck_coefficient_microvolt_per_K": {"300 K": [-505, -310, -137, -34], "600 K": [-601, -403, -214, -72], "900 K": [-510, -458, -267, -112]}, "seebeck_coefficient_with_scattering_by_density_of_states_microvolt_per_K": {"300 K": [-433, -245, -97, -13], "600 K": [-542, -346, -165, -29], "900 K": [-462, -398, -209, -48]}, "seebeck_coefficient_by_axis_microvolt_per_K": {"a": {"300 K": [-508, -314, -140, -36], "600 K": [-605, -408, -218, -76], "900 K": [-551, -465, -273, -119]}, "b": {"300 K": [-500, -305, -132, -30], "600 K": [-594, -396, -207, -66], "900 K": [-543, -450, -258, -104]}, "c": {"300 K": [-509, -314, -142, -36], "600 K": [-608, -411, -221, -75], "900 K": [-344, -464, -274, -114]}}, "conductivity_over_relaxation_time_1e18_per_ohm_m_s": {"300 K": [0.044, 0.44, 4.3, 39], "600 K": [0.043, 0.43, 4.2, 38], "900 K": [0.048, 0.41, 4.1, 37]}, "conductivity_over_relaxation_time_by_axis_1e18_per_ohm_m_s": {"a": {"300 K": [0.052, 0.52, 5.2, 51], "600 K": [0.052, 0.52, 5.2, 50], "900 K": [0.059, 0.52, 5.2, 49]}, "b": {"300 K": [0.061, 0.61, 5.8, 46], "600 K": [0.056, 0.56, 5.4, 45], "900 K": [0.06, 0.52, 5.1, 43]}, "c": {"300 K": [0.019, 0.19, 1.9, 20], "600 K": [0.019, 0.19, 1.9, 19], "900 K": [0.026, 0.19, 1.9, 19]}}, "undoped_seebeck_coefficient_microvolt_per_K": {"600 K": 315, "900 K": 178}, "undoped_seebeck_coefficient_with_scattering_by_density_of_states_microvolt_per_K": {"600 K": 407, "900 K": 139}, "undoped_seebeck_coefficient_by_axis_microvolt_per_K": {"a": {"600 K": 191, "900 K": 56}, "b": {"600 K": 126, "900 K": 38}, "c": {"600 K": 684, "900 K": 483}}, "undoped_conductivity_over_relaxation_time_1e18_per_ohm_m_s": {"600 K": 0.00059, "900 K": 0.028}, "undoped_conductivity_over_relaxation_time_by_axis_1e18_per_ohm_m_s": {"a": {"600 K": 0.00062, "900 K": 0.03}, "b": {"600 K": 0.00061, "900 K": 0.029}, "c": {"600 K": 0.00052, "900 K": 0.025}}, "undoped_carriers_of_each_sign_per_cm3": {"600 K": 4800000000000000.0, "900 K": 2.7e+17}, "fermi_level_above_the_conduction_band_bottom_eV": {"300 K": [-0.08, -0.02, 0.07, 0.31], "600 K": [-0.22, -0.1, 0.03, 0.3], "900 K": [-0.38, -0.21, -0.02, 0.28]}, "conductivity_mass_in_electron_masses": {"300 K": [0.64, 0.64, 0.66, 0.72], "600 K": [0.66, 0.66, 0.67, 0.74], "900 K": [0.69, 0.69, 0.69, 0.76]}, "seebeck_mass_in_electron_masses": {"300 K": [1.1, 1.1, 1.2, 1.1], "600 K": [1.1, 1.2, 1.2, 1.2], "900 K": [1.2, 1.2, 1.2, 1.4]}, "highest_power_factor_over_relaxation_time_1e10_W_per_m_K2_s": {"300 K": 8.1, "600 K": 22, "900 K": 47}, "doping_at_that_power_factor_per_cm3": {"300 K": 1e+20, "600 K": 3e+20, "900 K": 1e+21}, "seebeck_coefficient_at_that_power_factor_microvolt_per_K": {"300 K": -122, "600 K": -134, "900 K": -112}, "gap_of_these_bands_eV": 0.98}, "structure": {"cell": {"a": 2.947, "b": 5.284, "c": 6.049}, "sites": [["Ru", "2a", 0, 0.2332, 0], ["As", "2a", 0, 0.4119, 0.3769], ["P", "2a", 0, 0.0772, 0.6367]], "relaxed_in": "r²SCAN", "starting_structure": "a calculated one from the Open Quantum Materials Database"}, "ground_state": {"method": "r²SCAN", "program": "dft", "energy_above_hull_meV_per_atom": 6, "magnetic_order": "none"}, "notes_on_the_results": {"notes": ["The bands are r²SCAN's, corrected by a fit to HSE06's own levels at 71 k-points. Near the edges the fit misses a point that is left out of it by about 13 meV, on average.", "The bands have a gap of 0.98 eV, against a gap of 0.59 eV in r²SCAN with spin–orbit coupling.", "Within 0.3 eV of their bottom, the conduction bands have minima at a point near k = (0.23, 0, 0) (2 valleys, in one spin–orbit branch) and at a point near k = (0.23, 0, 0) (2 valleys, in one spin–orbit branch, 0.02 eV higher). Here k is in the reciprocal axes of the conventional cell. Valleys with a barrier of under 15 meV between them count as one. Where the coupling parts the spins, a valley that is named for a point may lie beside it.", "The undoped crystal's own electrons and holes change the coefficient by 10 μV/K or more up to 10¹⁸ per cm³ at 900 K, and the second set's often at heavier doping and lower temperature too. Those values hang on the gap, and on giving electrons and holes the same relaxation time.", "The undoped values hang on the gap, and the coefficient above all on the assumption that electrons and holes have the same relaxation time. At 600 K they hold only for a perfect crystal, since a real one's defects can outnumber so few carriers. At 300 K the gap is too wide for the sums to give them.", "The highest power factor is sought among the dopings of 10¹⁷ to 10²¹ per cm³ that give the coefficient the carriers' own sign, and leave the Fermi level within 0.5 eV of the gap. At 900 K it is still rising at one of those limits.", "The remaining notes are on the crystal's structure and ground state.", "At its size, the gap in r²SCAN is typically 20 to 40% too narrow, by our tests, and can be under half the real one."]}, "run_times": {"this_property": ["r²SCAN+SOC single point with band energies, 6 runs (6 atoms, 200 k-points): from 9 s (bands at 46 k-points) to 19 s (bands at 149 k-points) on 16 vCPUs (AMD EPYC), summing to 82 s.", "r²SCAN+SOC single point with band energies, 2 runs (6 atoms, 200 k-points): 12 s (bands at 17 k-points) and 23 s (bands at 22 k-points) on 4 vCPUs (AMD EPYC).", "Gaussian-process model of a hybrid's correction to the bands, 4 runs: 2 to 4 s each on 4 vCPUs (AMD EPYC), summing to 12 s.", "HSE06+SOC single point with band energies, 3 runs (6 atoms, 72 k-points, light settings): from 59 s (bands at 19 k-points) to 74 s (bands at 15 k-points) on 16 vCPUs (AMD EPYC), summing to 3.3 min.", "BoltzTraP2, band interpolation and Boltzmann transport (6 atoms, 12 bands, 581 irreducible k-points): 48 s on 4 vCPUs (AMD EPYC).", "BoltzTraP2, band interpolation and search for valleys (6 atoms, 12 bands, 581 irreducible k-points): 38 s on 4 vCPUs (AMD EPYC).", "Together these used 84 vCPU-minutes."]}}